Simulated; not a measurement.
{"formula": "Li3TlRh2O6", "space_group": "C2/m", "property": "effective masses", "method": {"name": "r²SCAN without spin–orbit coupling or phonons, as the bare bands' conductivity masses, averaged over each edge's carriers at 300 K", "program": "The DFT code and BoltzTraP2 26.3.1"}, "notes": ["A carrier's mass is the harmonic mean over directions.", "The distance to the next band is the least at one k-point, among the states within 0.1 eV of the edge.", "Spin–orbit coupling on its heavy atoms can change the masses markedly.", "Coordinates of k are in the reciprocal axes of the conventional cell.", "The remaining notes are on the crystal's structure and ground state.", "In our tests on compounds of Rh, Ir, Pd, Pt or Au with oxygen or a halogen, the gap in r²SCAN was typically 30 to 50% narrower than HSE06's, which may itself be too wide."], "caution": "Some of these results are doubtful; see the notes after them.", "structure": {"cell": {"a": 5.401, "b": 9.533, "c": 5.073, "beta": 108.33}, "sites": [["Li", "2a", 0, 0, 0], ["Li", "4g", 0, 0.3078, 0], ["Tl", "2d", 0, 0.5, 0.5], ["Rh", "4h", 0, 0.1661, 0.5], ["O", "4i", 0.2048, 0, 0.7325], ["O", "8j", 0.2471, 0.3194, 0.733]], "relaxed_in": "r²SCAN", "starting_structure": "a calculated one from the Alexandria database"}, "values": {"electron_mass_mₑ": 0.95, "electron_masses_by_direction_mₑ": {"along b": 0.81, "at 9° from [101]": 0.94, "at 13° from [10−1]": 1.1}, "electron_density_of_states_mass_mₑ": 1.1, "effective_density_of_conduction_states_at_300_K_per_cm3": 2.8e+19, "conduction_bottom_at": "Γ", "distance_to_the_next_conduction_band_eV": 0.41, "hole_mass_mₑ": 3.8, "hole_masses_by_direction_mₑ": {"at 2° from a": 2.7, "along b": 3.1, "at 2° from the normal to the ab plane": 9.9}, "hole_density_of_states_mass_mₑ": 5.4, "effective_density_of_valence_states_at_300_K_per_cm3": 3.1e+20, "valence_top_at": "zone-boundary point k = (0, 1, 0)", "distance_to_the_next_valence_band_eV": 0.05}, "ground_state": {"method": "r²SCAN", "program": "dft", "energy_above_hull_meV_per_atom": 48, "magnetic_order": "none"}, "notes_on_the_results": {"on_the_method": {"known_error": "We have no test on bands as narrow as its holes', whose masses depend strongly on the functional, and whose real carriers often hop as small polarons."}}, "run_times": {"this_property": ["r²SCAN single point with band energies, 5 runs (12 atoms, 80 k-points): from 8 s (bands at 150 k-points) to 14 s (bands at 320 k-points) on 16 vCPUs (Intel Xeon), summing to 53 s.", "BoltzTraP2, band interpolation and Boltzmann transport (12 atoms, 6 bands, 596 irreducible k-points): 11 s on 4 vCPUs (AMD EPYC).", "Together these used 15 vCPU-minutes."]}}